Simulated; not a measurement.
{"formula": "Ca3Al2Si3O12", "space_group": "Ia-3d", "property": "point defect", "of": {"defect": "Al on Si's site"}, "method": {"name": "r²SCAN supercell at one k-point, searched from several starting structures in PBEsol, relaxed in VASP, given its energies by single points in our DFT code, corrected for its size, and set against HSE06's band edges", "program": "VASP 6.6.1 for the supercells' structures, with our DFT code for their energies, our DFT code for the band edges and the permittivity, and pydefect 0.10.1 for the correction", "known_error": "This sort of defect wasn't checked systematically, but donors' levels deeper than 0.1 eV were 0.4 eV from measured ones on average, and anion vacancies' 0.6 eV, and localised holes were up to 0.8 eV too deep; formation energies were 0.5 eV off for Schottky and Frenkel pairs, nearly all in halides, and a like calculation of neutral oxygen vacancies was 0.8 eV off. All those tests but the oxygen vacancies' had VASP's energies for the supercells, and not our DFT code's. The cells weren't relaxed again in our DFT code, which would usually change the energies only slightly. A capture's relaxation and emission peak are more sensitive to that."}, "notes": ["Charges from +1 to −1 were calculated, in a supercell of 80 atoms whose images lie 10.3 Å apart. There, at one mean-value k-point, away from Γ, VASP relaxed eleven defect structures with PBEsol, and then, with r²SCAN, the best at each charge that the defect held. A relaxation stops, often at its first step in the second functional, once it is predicted to gain under 4 meV more in the first or 8 meV in the second, and that gain is counted. One that runs out of steps may have up to 50 meV left. The size correction (after Kumagai and Oba) uses a static permittivity of 8.6.", "The remaining notes are on the crystal's structure and ground state.", "The gap in r²SCAN is typically 20 to 30% too narrow, by our tests."], "caution": "Some of these results are doubtful; see the notes after them.", "structure": {"cell": {"a": 11.846}, "sites": [["Ca", "24c", 0.125, 0, 0.25], ["Al", "16a", 0, 0, 0], ["Si", "24d", 0.375, 0, 0.25], ["O", "96h", 0.0383, 0.0451, 0.6512]], "relaxed_in": "r²SCAN", "starting_structure": "a measured one from the Crystallography Open Database"}, "values": {"host_band_gap_eV": 7.07, "stable_charges": [0, -1], "further_charges_may_be_stable": true, "transition_levels": [{"charges": "0/-1", "above_valence_band_eV": 1.74, "below_conduction_band_eV": 5.33, "kind": "hole localised at the defect"}], "formation_energy_with_fermi_level_at_valence_band_top_eV": {"0": 1.25, "-1": 2.98}, "formation_energy_with_fermi_level_in_mid_gap_eV": -0.55, "growth_for_these_energies": {"favours_the_defect": "most", "chemical_potentials_from_elements_at_0_K_eV": {"Al": -6.62, "Si": -7.62}, "in_equilibrium_with": ["O₂ gas at 1000 K and 1 bar", "solid Al₂O₃ from the Materials Project", "solid Ca₂Al₂SiO₇ from the Materials Project"]}, "opposite_growth": {"chemical_potentials_from_elements_at_0_K_eV": {"Al": -1.75, "Si": 0.0}, "in_equilibrium_with": ["elemental Si", "solid CaSiO₃ from the Materials Project", "solid SiO₂ from the Materials Project"], "adds_to_formation_energy_eV": 2.75}, "unpaired_electrons": {"0": 1, "-1": 0}, "capture_of_a_carrier": {"charge_before": 0, "captures": "electron", "zero_phonon_line_eV": 5.33, "relaxation_energy_eV": 1.34, "mean_phonon_energy_meV": 70, "huang_rhys_factor": 19.1, "classical_barrier_to_nonradiative_capture_eV": 2.97, "emission_peak_if_radiative_eV": 3.99, "emission_width_at_300_K_eV": 0.77}}, "ground_state": {"method": "r²SCAN", "program": "our DFT code", "energy_above_hull_meV_per_atom": 0, "magnetic_order": "none"}, "notes_on_the_results": {"notes": ["Aligned by the mean electrostatic potential, HSE06's valence-band top lies 0.86 eV below r²SCAN's, and its conduction-band bottom 0.33 eV above r²SCAN's, whose gap is 5.87 eV with the supercell's settings. Unless it is said below, a deep level stays put while those edges move, so its depth changes by that edge's shift.", "The formation energies and levels are from single points in our DFT code with r²SCAN, at the same k-point, on the structures that VASP relaxed: the perfect cell's and the defect's at charges of +1, 0 and −1, and also as the trapped hole distorts it. The elements' energies are our DFT code's too, as the chemical potentials are. The structures, the spins, the orbitals that decide which states count and the relaxation that follows a capture are VASP's. So are r²SCAN's own gap and band edges above, and the energy by which the perfect crystal traps a carrier, which therefore compares only roughly with the energies here.", "At the level (0/−1) the hole is localised on a single O (one with 2 Al and 2 Ca neighbours). Its energy is taken from the orbital that it empties, in the distorted cell with that orbital filled, since r²SCAN would spread it out, and moves with the valence-band top from r²SCAN to HSE06. It isn't known whether the defect can turn positive, since no starting structure put a second hole into the first one's distortion.", "At a charge of −1, it has 4 O at 1.76 Å, where Si had 4 O at 1.65 Å. At a charge of 0 the defect has the localised hole. 77% of its orbital is on one O. The O's 2 bonds to Al, of 1.76 to 1.84 Å, lengthen by between 0.08 and 0.13 Å, and its 2 bonds to Ca, of 2.27 to 2.36 Å, lengthen by 0.16 Å.", "At a charge of 0 the defect can capture an electron from the conduction-band bottom, which frees 5.33 eV. The atoms then move, by 1.8 amu^½ Å in mass-weighted distance, and give 1.34 eV to phonons, so the emission peaks at 3.99 eV. Of that relaxation, 0.44 eV is the correction for the cell's size, mostly for the ions' polarisation beyond it. The motion and its forces are only those within the cell. By the forces that set off that motion, the phonons' mean energy is 70 meV, and so the Huang–Rhys factor is 19. That makes the band 0.72 eV wide at half its height in the cold, and 0.77 eV at 300 K. The two states' parabolas cross 3.0 eV up, which is the classical barrier to capture without light. Any error in HSE06's gap passes into these energies. Stiff modes rule the phonons' mean energy, so the Huang–Rhys factor is a lower bound. In our tests in GaN, this method's emission peaks were 0.15 to 0.9 eV too low.", "By this method a hole also traps itself in the perfect crystal, by 0.77 eV, so no more than the rest of its depth binds it to the defect.", "O₂ is taken as no richer than at 1000 K and 1 bar, and all else is at 0 K. With the Fermi level less than 4.08 eV below the conduction-band bottom its energy is below zero, so it would form until it had pushed the Fermi level back.", "Only the nearest neighbours are listed, so longer bonds may be left out. HSE06 often makes so wide a gap too narrow, by a few tenths of an eV or, in the widest, by over 2 eV, so levels may lie further from one edge or both than is given, and one just inside the true gap may be missed. The edges' error also passes into the formation energies of charged states, and of those with a shallow or localised carrier."]}, "run_times": {"this_property": ["Our DFT code, r²SCAN single point (80 atoms, 3×3×3 k-mesh): 8 s on 16 vCPUs (AMD EPYC).", "Our DFT code, HSE06 single point (80 atoms, 2×2×2 k-mesh): 2.9 min on 16 vCPUs (AMD EPYC).", "Our DFT code, r²SCAN single point with band energies (80 atoms, 3×3×3 k-mesh, bands at 4 k-points): 12 s on 16 vCPUs (AMD EPYC).", "Our DFT code, r²SCAN DFPT Γ-point phonons, permittivity and Born charges with their ground state (80 atoms, 3×3×3 k-mesh, further k-points of its own for the field's response): 9.0 min on 16 vCPUs (Intel Xeon).", "pydefect, finite-size charge corrections, 17 runs: 2 to 4 s each on 4 vCPUs (AMD EPYC), summing to 45 s.", "Our DFT code, r²SCAN single point, 5 runs (80 atoms, 1 k-point): from 36 s to 2.0 min (spin-polarised, charged cell) on 4 vCPUs (Intel Xeon), summing to 5.4 min.", "Our DFT code, r²SCAN single point with band energies, 2 runs (80 atoms, 3×3×3 k-mesh, bands at 11 k-points): 1.7 to 3.3 min each on 4 vCPUs (Intel Xeon).", "Its runs, timed or not, include those on the perfect crystal, and any on an element, but not those behind its hull of competing phases."]}}